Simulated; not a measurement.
{"formula": "Ni3RhPt4", "space_group": "I4/mmm", "property": "orbital make-up of the electronic states", "method": {"name": "r²SCAN, with Löwdin's projections of the states", "program": "our DFT code", "known_error": "In our tests on 61 crystals, our DFT code and VASP agreed within 0.05 eV on a centre and 1 point on a share nine times in ten, but another choice of orbitals often changes a share by 10 to 60% of itself, and typically moves a centre by 0.1 eV, or by 0.3 for an early metal's d and 0.7 for a metal's p."}, "notes": ["Our DFT code projects the states on free atoms' orbitals, made orthogonal by Löwdin's method, and our own script averages over energy, so counts and shares are approximate.", "A shell's centre is the mean energy of the middle 80% of its filled states, over all its element's atoms, and its marks are the means around their 10% and 90% points. Its count includes its share of the bonds, so a formally empty shell has one too.", "Energies are from the Fermi level, and states are counted down to −12 eV. A shell may have gaps between its marks, so its centre is a mean and needn't be a level. Weight in a distant band can pull a mark far out, and the centre too.", "Densities of states are of both spins, and are converged to about 5%, except beside narrow peaks and in dips. Those at the Fermi level are averaged over about 0.1 eV, so beside a steep edge they take in its tail.", "The rest of the states lies in shells that aren't named, such as most elements' outer s, or in no orbital, as between the atoms. Most metals' empty p shells aren't projected on, so their neighbours' counts and shares take in part of that weight.", "These states are calculated without spin–orbit coupling, which would split Pt 5d.", "The remaining notes are on the crystal's structure and ground state.", "r²SCAN can give a metal moments that are too large, or that the real one lacks, and can choose the wrong order."], "values": {"filled_shells": {"Ni 3d": {"electrons_per_atom": 8.7, "centre_eV": -2.1, "lower_mark_eV": -4.4, "upper_mark_eV": -0.6}, "Rh 4d": {"electrons_per_atom": 8.3, "centre_eV": -2.66, "lower_mark_eV": -5.6, "upper_mark_eV": -0.4}, "Pt 5d": {"electrons_per_atom": 9.0, "centre_eV": -3.75, "lower_mark_eV": -6.0, "upper_mark_eV": -1.0}}, "states_at_the_fermi_level_per_eV_per_atom": 1.16, "mean_states_per_eV_per_atom_in_ranges_from_the_fermi_level": {"−1.5 to 0 eV": 1.56, "−0.3 to 0 eV": 1.28, "0 to 0.3 eV": 0.98, "0 to 1.5 eV": 0.67}, "shares_at_the_fermi_level_percent": {"Ni 3d": 38, "Pt 5d": 35, "Rh 4d": 20, "the rest": 6}, "states_at_the_fermi_level_per_eV_per_atom_of_its_element": {"Ni 3d": 1.19, "Rh 4d": 1.9, "Pt 5d": 0.8}}, "structure": {"cell": {"a": 3.824, "c": 14.808}, "sites": [["Ni", "2a", 0, 0, 0], ["Ni", "4e", 0, 0, 0.249], ["Rh", "2b", 0, 0, 0.5], ["Pt", "8g", 0, 0.5, 0.1292]], "relaxed_in": "r²SCAN", "starting_structure": "a calculated one from the Alexandria database"}, "ground_state": {"method": "r²SCAN", "program": "our DFT code", "energy_above_hull_meV_per_atom": 17, "magnetic_order": "ferromagnetic"}, "notes_on_the_results": {"notes": ["Within 1.5 eV of the Fermi level the density of states, per eV and atom and averaged over about 0.1 eV, is highest (2.06) at −1.05 eV. Within 1.5 eV of the Fermi level it is lowest (0.22) at +1.30 eV."]}, "run_times": {"this_property": ["Our DFT code, r²SCAN single point with density of states (8 atoms, 10×10×10 k-mesh, 18×18×18 k-mesh for the density of states, spin-polarised): 71 s on 16 vCPUs (AMD EPYC)."]}}